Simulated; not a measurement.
{"formula": "PrP5", "space_group": "P2_1/m", "property": "infrared spectrum", "method": {"name": "r²SCAN, from the harmonic vibrations at Γ and the Born charges", "program": "our DFT code", "known_error": "In our tests of r²SCAN on 200 measured infrared and Raman lines of 41 crystals, half of the frequencies were within 1.6% and nine in ten within 7%, soft ones worst, but no intensity was compared with a measurement; none of those tests used our PAW files with 4f in the core."}, "notes": ["By symmetry, the optical modes are 10Ag + 8Bg, seen in Raman spectra alone; and 7Au + 8Bu, seen in infrared spectra alone.", "Only a few kinds of bond are examined in naming a mode's motion, so it may also stretch others.", "The lines are at their harmonic, transverse frequencies. Stability away from Γ wasn't calculated. Intensities are areas, averaged over directions and for a mole of the formula as it's written. A relative one has the largest as 100, and is null where symmetry forbids the line. Brackets give the direction of the field that is absorbed. Only the main shares of the kinetic energy are given.", "The remaining notes are on the crystal's structure and ground state.", "Pr is calculated as trivalent, with its 4f electrons held in the core, so their moment and levels are left out. Its PAW file is pslibrary's, regenerated with an added f projector that was set by agreement with VASP."], "caution": "Some of these results are doubtful; see the notes after them.", "values": {"infrared_active_lines": 15, "strongest_line_cm-1": null}, "structure": {"cell": {"a": 5.089, "b": 9.616, "c": 5.498, "beta": 102.16}, "sites": [["Pr", "2e", 0.0092, 0.25, 0.3495], ["P", "2e", 0.2954, 0.25, 0.9026], ["P", "4f", 0.2964, 0.5305, 0.4009], ["P", "4f", 0.3862, 0.5897, 0.0489]], "relaxed_in": "r²SCAN", "starting_structure": "a calculated one from the Materials Project"}, "ground_state": {"method": "r²SCAN", "program": "our DFT code", "energy_above_hull_meV_per_atom": 0, "magnetic_order_without_4f_moments": "none"}, "notes_on_the_results": {"notes": ["In r²SCAN the gap is only 0.16 eV, under the 0.3 eV that we ask of an infrared spectrum. So the spectrum's numbers are only as calculated, and none but the number of lines counts as a value.", "The Born charges, as means over directions and each element's atoms, are 2.97 for Pr and −0.59 for P. A line's dipole needn't follow from the mean Born charges, since their principal values run from 2.36 to 3.70 for Pr and from −1.66 to 1.22 for P.", "The remaining notes are on the crystal's structure and ground state.", "In r²SCAN, a gap as narrow as this crystal's is often half the real one, or less."]}, "run_times": {"this_property": ["Our DFT code, r²SCAN DFPT Γ-point phonons, permittivity and Born charges with their ground state (12 atoms, 84 k-points, 128-point k-mesh for the field's response in a reduced basis, 1,536-point k-mesh for the sum of the electric susceptibility): 11 min on 4 vCPUs (Intel Xeon 6975P-C)."]}}